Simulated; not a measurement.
{"formula": "Si5O(PO4)6", "space_group": "R-3", "property": "surface energy and band edges", "of": {"face": "(0 1 -1 2)", "termination": "half a plane of O, with P at 1.34 Å, 2 O at 1.52 Å, O at 2.04 Å, SiO at 2.46 Å, half a plane of O at 3.19 Å and O2P at 3.42 Å beneath it as cut"}, "method": {"name": "r²SCAN on a slab", "program": "dft"}, "notes": ["The cut isn't flat, but goes round some atoms.", "The cut breaks 8.2 Si–O (1.74 to 1.79 Å) bonds per nm², for the two new faces together.", "The slab is bare and stoichiometric. A learned potential (PET-OMat) chose its cut and starting positions, from which r²SCAN relaxed it, with its middle held.", "The remaining notes are on the crystal's structure and ground state.", "The gap in r²SCAN is typically 20 to 30% too narrow, by our tests."], "caution": "Some of these results are doubtful; see the notes after them.", "values": {"surface_energy_J_per_m2": null, "ionisation_energy_eV": null, "electron_affinity_eV": null}, "structure": {"cell": {"a": 7.868, "c": 24.196}, "sites": [["Si", "3a", 0, 0, 0], ["Si", "6c", 0, 0, 0.1799], ["Si", "6c", 0, 0, 0.4342], ["P", "18f", 0.0191, 0.2856, 0.9075], ["O", "3b", 0, 0, 0.5], ["O", "18f", 0.0206, 0.8188, 0.4101], ["O", "18f", 0.0647, 0.2092, 0.9593], ["O", "18f", 0.0804, 0.8742, 0.7783], ["O", "18f", 0.0828, 0.87, 0.1374]], "relaxed_in": "r²SCAN", "starting_structure": "a calculated one from the Materials Project", "slab": {"atoms": 108, "thickness_A": 17.8, "surface_cell": {"a": 7.87, "b": 9.26, "gamma": 90.0}}}, "ground_state": {"method": "r²SCAN", "program": "dft", "energy_above_hull_meV_per_atom": 0, "magnetic_order": "none"}, "notes_on_the_results": {"notes": ["More than 3.5 Å below the face, neighbouring atoms move 0.9 Å against each other as the slab relaxes, so it may no longer be a piece of this crystal. So its figures are unreliable, and none is given as a value."], "on_the_method": {"known_error": "None applies, since it gives no value."}}, "run_times": {"this_property": ["The learned potential PET-OMat, first guess at the structure, which DFT may not use (36 atoms): 15 s on 4 vCPUs (Intel Xeon).", "The learned potential PET-OMat, screening and relaxations of candidate slabs, 6 runs: from 1.8 min (at most 128 atoms, 1 face) to 12 min (at most 200 atoms, 5 faces) on 16 vCPUs, summing to 37 min.", "r²SCAN relaxation in a fixed cell, 5 runs (cell with vacuum): from 42 s (72 atoms, 6 k-points, 7 steps) to 2.9 min (216 atoms, 4 k-points, 9 steps) on 16 vCPUs (AMD EPYC), summing to 9.5 min.", "r²SCAN single point, 14 runs: from 13 s (36 atoms, 36 k-points) to 3.9 min (108 atoms, 42 k-points, cell with vacuum) on 16 vCPUs (AMD EPYC), summing to 14 min.", "r²SCAN single point, 3 runs (36 atoms): from 11 s (3×3×3 k-mesh) to 38 s (45 k-points) on 4 vCPUs (AMD EPYC), summing to 72 s.", "r²SCAN single point with band energies, 2 runs (cell with vacuum): 80 s (108 atoms, 9 k-points, bands at 17 k-points) and 3.9 min (216 atoms, 4 k-points, bands at 14 k-points) on 16 vCPUs (AMD EPYC).", "r²SCAN single point with band energies, 2 runs (36 atoms, bands at 1 k-point): 10 s (16 k-points) and 11 s (25 k-points) on 4 vCPUs (AMD EPYC).", "HSE06 single point with band energies (36 atoms, 16 k-points, bands at 1 k-point): 18 s on 16 vCPUs (AMD EPYC).", "HSE06 single point (144 atoms, 1 k-point, cell with vacuum): 81 s on 16 vCPUs (AMD EPYC).", "Together these used 18 vCPU-hours.", "These runs were for 5 cuts of its faces together."]}}